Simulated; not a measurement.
{"series": "Ir(EtCp)(chd)* + O* → Ir(cyclo[CH2CHCHCHCHCH])(EtCp)* + OH* (EtCp is ethylcyclopentadienyl, C7H9) (chd is 1,3-cyclohexadiene, C6H8) on Ir(111)", "what_changes": "the layer that covers the face", "about": "These values are gathered from the members' own records, and the series may have further members that aren't given here. A pair of members is compared in the methods that have both. The methods disagree on it if two put it in opposite orders, each by more than any stated margin, and it's otherwise too close to tell if one is within that margin. Signs are counted likewise. A percentage is null where the mean size is within the margin. Agreement between methods doesn't show that they're right.", "quantities": [{"quantity": "the top above the reactants, in eV", "methods_and_checks": ["Plane-wave PAW DFT. rev-vdW-DF2 made the structures and vibrations, from starts that learned potentials proposed, and r²SCAN+rVV10, optB88-vdW and RPBE are single points on those structures. optB88-vdW is close kin to rev-vdW-DF2, so their agreement shows little. RPBE has no dispersion, so it binds large fragments too weakly, to the slab and to each other. A star marks what is adsorbed. Energies are electronic, with no zero-point energy unless they say so. PET-MAD ran with D3 dispersion. A covered cell keeps its whole layer, and no barrier to getting through that is counted. Against 15 barriers of small molecules on Ru, Rh, Ir and NiAl, derived from measurements (three are those of functionals that match molecular beams, one of them RPBE), the mean absolute error was 0.41 eV (46% of the mean size) in rev-vdW-DF2, 0.50 (55%) in r²SCAN+rVV10, 0.35 (39%) in optB88-vdW and 0.16 (18%) in RPBE. On average rev-vdW-DF2 put the 7 from the gas 0.56 eV (77%) too low, the 5 splittings on the surface 0.29 eV (31%) too low and the 3 recombinations 0.28 eV (22%) too high. In rev-vdW-DF2, 29 differences between them of over 0.2 eV (0.87 on average) were 58% off, and 86% had the right sign. So rev-vdW-DF2 missed our pass mark (0.2 eV and 25%, with differences under 50% off and 85% right in sign). RPBE met it. Trends between faces are barely tested. No measured case had a halogen, a precursor or a large ligand, or was on Mo or a silicide. That check is of clean faces. Among spectators only two values were checked, water's binding among O on Ru and CO's barrier to burning among O on Rh (with 0.44 of a layer, against the measured 0.5), and the mean absolute error was 0.18 eV (20% of the mean size) in rev-vdW-DF2, 0.33 (37%) in r²SCAN+rVV10, 0.18 (21%) in optB88-vdW and 0.27 (30%) in RPBE. These are too few for a pass."], "members": [{"member": "none", "rev-vdW-DF2": 1.29, "r²SCAN+rVV10": 1.52, "optB88-vdW": 1.26, "RPBE": 0.86}, {"member": "O*, 8 in the cell, or 5.0 a nm²", "note": "Its own record lists doubts.", "rev-vdW-DF2": 1.15, "r²SCAN+rVV10": 1.28, "optB88-vdW": 1.13, "RPBE": 1.02}, {"member": "O*, 12 in the cell, or 7.4 a nm²", "note": "Its own record lists doubts.", "rev-vdW-DF2": 0.89, "r²SCAN+rVV10": 1.06, "optB88-vdW": 0.87, "RPBE": 0.8}], "agreement": {"margin": 0.05, "all methods but RPBE": {"on_each_member's_sign": {"agree": 3, "disagree": 0}, "on_each_pair's_order": {"agree": 3, "disagree": 0}}, "all methods": {"on_each_member's_sign": {"agree": 3, "disagree": 0}, "on_each_pair's_order": {"agree": 2, "disagree": 1}}, "r²SCAN+rVV10 against rev-vdW-DF2": {"on_each_member's_sign": {"agree": 3, "disagree": 0}, "on_each_pair's_order": {"agree": 3, "disagree": 0}, "mean_difference": 0.177, "mean_absolute_difference_as_percent_of_the_mean_size": 15.9, "mean_absolute_difference_in_changes_between_members_as_percent_of_their_mean_size": 25.0}, "optB88-vdW against rev-vdW-DF2": {"on_each_member's_sign": {"agree": 3, "disagree": 0}, "on_each_pair's_order": {"agree": 3, "disagree": 0}, "mean_difference": -0.0233, "mean_absolute_difference_as_percent_of_the_mean_size": 2.1, "mean_absolute_difference_in_changes_between_members_as_percent_of_their_mean_size": 2.5}, "RPBE against rev-vdW-DF2": {"on_each_member's_sign": {"agree": 3, "disagree": 0}, "on_each_pair's_order": {"agree": 2, "disagree": 1}, "mean_difference": -0.217, "mean_absolute_difference_as_percent_of_the_mean_size": 19.5, "mean_absolute_difference_in_changes_between_members_as_percent_of_their_mean_size": 85.0}}}]}